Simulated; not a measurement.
{"formula": "TiPd", "space_group": "P4/mmm", "property": "magnetic ground state among collinear orders", "method": {"name": "r²SCAN", "program": "dft", "known_error": "On metals with no moment on V to Ni or in an f shell in our tests, it told rightly whether a magnet has a net moment or is an antiferromagnet in 4 of 7, gave moments to 7 of 18 that have no magnetic order, and made weak magnets' moments several times too large. Its competing phases and elements may have used any of our builds. Put on one zero, their energies agreed within 0.13 meV per atom in nine of ten, but about one magnetic run in fifty ended in another state."}, "notes": ["The moments are spins alone, and a site's is that within a sphere whose radius is about 0.4 of its atom's shortest bond.", "r²SCAN can give a metal moments that are too large, or that the real one lacks, and can choose the wrong order."], "caution": "Some of these results are doubtful; see the notes after them.", "structure": {"cell": {"a": 2.832, "c": 3.85}, "sites": [["Ti", "1a", 0, 0, 0], ["Pd", "1d", 0.5, 0.5, 0.5]], "relaxed_in": "r²SCAN", "starting_structure": "a calculated one from the Alexandria database"}, "values": {"magnetic_order": "antiferromagnetic", "kind_of_order_is_decided_in_this_method": true, "net_moment_μB_per_formula_unit": 0.0, "site_moments_μB": {"Ti": [0.65, -0.65]}, "list_of_orders": [{"order": "the ground state's order (spins opposed in none of the Ti–Ti pairs at 2.83 Å and all at 3.86 Å)", "energy_meV_per_magnetic_atom": -7.4}, {"order": "spins opposed in none of the Ti–Ti pairs at 2.83 Å and half at 3.86 Å", "energy_meV_per_magnetic_atom": -4.2}, {"order": "parallel spins", "energy_meV_per_magnetic_atom": 0}, {"order": "spins opposed in 1/4 of the Ti–Ti pairs at 2.83 Å and all at 3.86 Å", "energy_meV_per_magnetic_atom": 2.8}]}, "ground_state": {"method": "r²SCAN", "program": "dft", "energy_above_hull_meV_per_atom": 9}, "notes_on_the_results": {"notes": ["By their coarse meshes of k-points, the list's energies can be several meV off.", "Another structure of this formula, one built by analogy in space group P31m, lies 9 meV per atom below the crystal.", "Spins are parallel out to 2.83 Å, and opposed in all of the Ti–Ti pairs at 3.85 Å and in none at 4.00 Å. The spins form alternating (001) layers, 3.8 Å apart.", "This is the lowest state found from 11 collinear starts. The list's distances and energies, per Ti, are from rougher runs with fewer k-points, on the structure relaxed from parallel spins. With the two compared states relaxed and with the full k-points, this state lies 7.7 meV per Ti below parallel spins. The list leaves out further states, from +6.5 up."]}}